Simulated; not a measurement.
{"formula": "Pd2PtCu2Au2", "space_group": "C2/m", "property": "band gap", "method": {"name": "HSE06, without phonons or spin–orbit coupling", "program": "dft", "known_error": "In our tests HSE06 closed several narrow gaps, of up to 0.3 eV, and an optical one of 0.75 eV. A zero can also be false where the real crystal has a lower symmetry."}, "structure": {"cell": {"a": 8.769, "b": 3.84, "c": 6.234, "beta": 98.17}, "sites": [["Pd", "4i", 0.2825, 0, 0.8594], ["Pt", "2a", 0, 0, 0], ["Cu", "4i", 0.4303, 0, 0.2753], ["Au", "4i", 0.139, 0, 0.4275]], "relaxed_in": "r²SCAN", "starting_structure": "a calculated one from the Alexandria database"}, "values": {"band_gap_eV": 0.0, "band_gap_with_spin_orbit_eV": null}, "ground_state": {"method": "r²SCAN", "program": "dft", "energy_above_hull_meV_per_atom": 63, "band_gap_eV": 0.0, "band_gap_with_spin_orbit_eV": 0.0, "magnetic_order": "none"}, "notes_on_the_results": {"notes": ["HSE06 with spin–orbit coupling wasn't run, since so plain a metal would have no gap with it either."]}, "run_times": {"this_property": ["HSE06 single point with band energies (7 atoms, 162 k-points, bands at 15 k-points): 28 s on 16 vCPUs (AMD EPYC)."]}}